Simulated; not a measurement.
{"formula": "Cu2MgSe2", "space_group": "Pnnm", "property": "relaxed structure and formation energy", "method": {"name": "r²SCAN", "program": "dft", "known_error": "On compounds other than oxides and halides in our tests, it missed measured formation enthalpies by 0.06 eV per atom and volumes by 1.6% on average. Its competing phases and elements may have used any of our builds. Put on one zero, their energies agreed within 0.13 meV per atom in nine of ten, but about one magnetic run in fifty ended in another state."}, "notes": ["A learned potential took the relaxation's first steps, and DFT finished it. No distortion of lower symmetry was looked for, except any that an order of spins or orbitals brings, so the crystal may be unstable against one.", "The hull is built from a list of measured and predicted phases of these elements, in the same method. Most of those were relaxed by a learned potential and then loosely by DFT, which in a few left the potential's cell as it was.", "In our tests the cohesive energies of 22 transition metals missed by 0.4 eV per atom on average, and a compound carries its elements' errors in proportion.", "The formation energy is relative to fcc Cu, hcp Mg and trigonal Se.", "Our list of phases has no other structure of this formula, so none was compared.", "r²SCAN puts Cu's and Ag's filled d levels too high, so such a compound's gap is typically 0.6 to 1.1 eV too narrow, and can close."], "caution": "Some of these results are doubtful; see the notes after them.", "structure": {"cell": {"a": 6.532, "b": 7.006, "c": 3.952}, "sites": [["Cu", "4g", 0.1183, 0.363, 0], ["Mg", "2a", 0, 0, 0], ["Se", "4g", 0.2654, 0.6831, 0]], "relaxed_in": "r²SCAN", "before_relaxation": {"source": "a calculated one from the Alexandria database", "space_group": "Pnnm", "cell": {"a": 6.586, "b": 7.056, "c": 4.003}, "sites": [["Cu", "4g", 0.1206, 0.3625, 0], ["Mg", "2a", 0, 0, 0], ["Se", "4g", 0.265, 0.6838, 0]]}}, "values": {"formation_energy_eV_per_atom": -0.606, "energy_above_hull_meV_per_atom": 79, "cohesive_energy_eV_per_atom": 3.52, "band_gap_eV": 0.54, "gap_is_direct": true, "least_direct_gap_eV": 0.54, "density_g_per_cm3": 5.68, "volume_Å3_per_atom": 18.08, "magnetic_order": "none", "dimensions_of_bonding": 3, "is_polar": false, "nearest_neighbours_Å": {"Cu–Se": 2.44, "Cu–Mg": 2.66}, "neighbours": {"Cu": "4 Se (1 at 2.44, 2 at 2.46 and 1 at 2.53 Å), 1 Cu at 2.46 Å and 3 Mg (1 at 2.66 and 2 at 3.32 Å) [CuSe₄ tetrahedron, angles 104 to 121°]", "Mg": "6 Cu (2 at 2.66 and 4 at 3.32 Å) and 6 Se (4 at 2.81 and 2 at 2.82 Å) [MgSe₆ octahedron]", "Se": "4 Cu (1 at 2.44, 2 at 2.46 and 1 at 2.53 Å) and 3 Mg (2 at 2.81 and 1 at 2.82 Å)"}, "shortest_distances_of_other_pairs_Å": {"Mg–Mg": 3.95}, "lowest_mixture_of_other_formulas": [{"formula": "Cu3Se2", "space_group": "P-42_1m", "share_of_atoms": 0.5, "formation_energy_eV_per_atom": -0.191, "structure_is_from": "the Materials Project"}, {"formula": "MgSe", "space_group": "P6_3mc", "share_of_atoms": 0.4, "formation_energy_eV_per_atom": -1.473, "structure_is_from": "the Materials Project"}, {"formula": "Cu", "share_of_atoms": 0.1}], "energy_above_that_mixture_meV_per_atom": 79}, "notes_on_the_results": {"notes": ["With a gap as narrow as this crystal's, r²SCAN can put the wrong valley lowest, as it does in Ge.", "Through its 4 Se, Cu shares a face with 1 Mg, edges with 1 Cu and 2 Mg, and corners with 10 Cu (Cu–Se–Cu 107 to 126°) and 5 Mg. Through its 6 Se, Mg shares faces with 2 Cu, edges with 4 Cu and 2 Mg, and corners with 10 Cu and 8 Mg (Mg–Se–Mg 134°).", "The MgSe in the mixture lies 11 meV per atom below a measured form, which is in space group Fm-3m (COD 9008673).", "No moments survive from a start with parallel spins.", "The band gap is direct, at Γ."]}, "run_times": {"relaxation_and_ground_state": ["The learned potential PET-MAD, first guess at the structure, which DFT may not use (10 atoms): 13 s on 4 vCPUs (AMD EPYC).", "r²SCAN single point, 3 runs (10 atoms): from 13 s (54 k-points, spin-polarised) to 22 s (256 k-points) on 4 vCPUs (AMD EPYC), summing to 53 s.", "r²SCAN relaxation (10 atoms, 108 k-points, 5 steps): 21 s on 4 vCPUs (AMD EPYC).", "r²SCAN single point with band energies (10 atoms, 128 k-points, bands at 137 k-points): 10 s on 16 vCPUs (AMD EPYC).", "r²SCAN single point with band energies (10 atoms, 128 k-points, bands at 4 k-points): 12 s on 4 vCPUs (AMD EPYC).", "Together these used 9.3 vCPU-minutes."]}}